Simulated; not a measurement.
{"formula": "TaCo4Ga3", "space_group": "I4/mmm", "property": "magnetic ground state among collinear orders", "method": {"name": "r²SCAN", "program": "dft", "known_error": "On metals of V to Ni other than oxides and halides in our tests, it told rightly whether a magnet has a net moment or is an antiferromagnet in 82 of 96, made strong magnets' net moments 14% too large on average, and gave moments to 13 of 22 that have no magnetic order. Its competing phases and elements may have used any of our builds. Put on one zero, their energies agreed within 0.13 meV per atom in nine of ten, but about one magnetic run in fifty ended in another state."}, "notes": ["The moments are spins alone, and a site's is that within a sphere whose radius is about 0.4 of its atom's shortest bond.", "The values with spin–orbit coupling rest on a further run, with no atom moved and the spins started along c. All the others leave it out.", "The polarisation is averaged over about 0.1 eV.", "Moments that are too large can reverse the polarisation's sign, as they do in iron.", "r²SCAN puts the magnetic metals Cr, Fe and Co too low in energy beside many of their compounds, so one that has been made can seem unstable, most of all where that element is among its competing phases.", "In our tests r²SCAN made most magnetic metals' net moments too large, a few by over half. A weak moment can be several times too large, and even a large one may not be real."], "caution": "Some of these results are doubtful; see the notes after them.", "structure": {"cell": {"a": 4.113, "c": 11.63}, "sites": [["Ta", "2a", 0, 0, 0], ["Co", "8g", 0, 0.5, 0.1279], ["Ga", "2b", 0, 0, 0.5], ["Ga", "4e", 0, 0, 0.2502]], "relaxed_in": "r²SCAN", "starting_structure": "a calculated one from the Alexandria database"}, "values": {"magnetic_order": "ferromagnetic", "kind_of_order_is_decided_in_this_method": true, "net_moment_μB_per_formula_unit": 2.68, "magnetisation_T": 0.32, "site_moments_μB": {"Ta": -0.13, "Co": 0.84}, "spin_polarisation_at_fermi_level_percent": 11, "with_spin_orbit": {"sizes_of_spin_moments_μB": {"Co": 0.84}, "net_spin_moment_μB_per_formula_unit": 2.7}, "without_it_on_the_same_k_points": {"sizes_of_spin_moments_μB": {"Co": 0.84}, "net_spin_moment_μB_per_formula_unit": 2.71}, "list_of_orders": [{"order": "parallel spins", "energy_meV_per_magnetic_atom": 0}, {"order": "spins opposed in none of the Co–Co pairs at 2.84 Å, none at 2.91 Å and all at 2.97 Å (1.0 μB on Co)", "energy_meV_per_magnetic_atom": 9.3}, {"order": "spins opposed in none of the Co–Co pairs at 2.84 Å, half at 2.91 Å and none at 2.97 Å (1.0 μB on Co)", "energy_meV_per_magnetic_atom": 35}, {"order": "spins opposed in all of the Co–Co pairs at 2.84 Å, none at 2.91 Å and all at 2.97 Å", "energy_meV_per_magnetic_atom": 38}]}, "ground_state": {"method": "r²SCAN", "program": "dft", "energy_above_hull_meV_per_atom": 15}, "notes_on_the_results": {"notes": ["By their coarse meshes of k-points, the list's energies can be several meV off.", "This is the lowest state found from 13 collinear starts. The list's distances and energies, per Co, are from rougher runs with fewer k-points, on the structure relaxed from parallel spins. With the two compared states relaxed and with the full k-points, the best other state lies 7.9 meV per Co higher. The best other state turns over less often than the simplest orders do, as with two layers up and two down, or unevenly, as with one spin in four. Against parallel spins, the lowest of the simplest lies at +26 meV per Co with the full k-points. The list leaves out further states, from +50 up."]}}